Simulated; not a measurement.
{"formula": "Cu9S5", "space_group": "R-3m", "property": "orbital make-up of the electronic states", "method": {"name": "r²SCAN, with Löwdin's projections of the states", "program": "our DFT code", "known_error": "In our tests on 61 crystals, our DFT code and VASP agreed within 0.05 eV on a centre and 1 point on a share nine times in ten, but another choice of orbitals often changes a share by 10 to 60% of itself, and typically moves a centre by 0.1 eV, or by 0.3 for an early metal's d and 0.7 for a metal's p."}, "notes": ["Our DFT code projects the states on free atoms' orbitals, made orthogonal by Löwdin's method, and our own script averages over energy, so counts and shares are approximate.", "A shell's centre is the mean energy of the middle 80% of its filled states, over all its element's atoms, and its marks are the means around their 10% and 90% points. Its count includes its share of the bonds, so a formally empty shell has one too.", "Energies are from the Fermi level, and states are counted down to −12 eV, or −17 for S 3p. A shell may have gaps between its marks, so its centre is a mean and needn't be a level. Weight in a distant band can pull a mark far out, and the centre too.", "Densities of states are of both spins, and are converged to about 5%, except beside narrow peaks and in dips. Those at the Fermi level are averaged over about 0.1 eV, so beside a steep edge they take in its tail.", "The rest of the states lies in shells that aren't named, such as most elements' outer s, or in no orbital, as between the atoms. Most metals' empty p shells aren't projected on, so their neighbours' counts and shares take in part of that weight."], "caution": "The crystal's structure or ground state is in some doubt; see the notes after the results.", "structure": {"cell": {"a": 3.853, "c": 48.072}, "sites": [["Cu", "3a", 0, 0, 0], ["Cu", "6c", 0, 0, 0.1481], ["Cu", "6c", 0, 0, 0.2517], ["Cu", "6c", 0, 0, 0.3625], ["Cu", "6c", 0, 0, 0.449], ["S", "3b", 0, 0, 0.5], ["S", "6c", 0, 0, 0.1], ["S", "6c", 0, 0, 0.2986]], "relaxed_in": "r²SCAN", "starting_structure": "a calculated one from the Materials Project"}, "values": {"filled_shells": {"Cu 3d": {"electrons_per_atom": 9.8, "centre_eV": -2.44, "lower_mark_eV": -4.2, "upper_mark_eV": -1.2}, "S 3p": {"electrons_per_atom": 5.0, "centre_eV": -4.81, "lower_mark_eV": -6.9, "upper_mark_eV": -0.7}}, "states_at_the_fermi_level_per_eV_per_atom": 0.33, "mean_states_per_eV_per_atom_in_ranges_from_the_fermi_level": {"−1.5 to 0 eV": 0.92, "−0.3 to 0 eV": 0.53, "0 to 0.3 eV": 0.2, "0 to 1.5 eV": 0.054}, "shares_at_the_fermi_level_percent": {"Cu 3d": 50, "S 3p": 45, "the rest": 5}, "states_at_the_fermi_level_per_eV_per_atom_of_its_element": {"Cu 3d": 0.26, "S 3p": 0.42}}, "ground_state": {"method": "r²SCAN", "program": "our DFT code", "energy_above_hull_meV_per_atom": 70, "magnetic_order": "none"}, "notes_on_the_results": {"notes": ["Within 1.5 eV of the Fermi level the density of states, per eV and atom and averaged over about 0.1 eV, is highest (1.41) at −1.35 eV. Unaveraged, it is under 0.002, as in a gap or a very light band, from about +0.53 to +0.78 eV.", "The remaining notes are on the crystal's structure and ground state.", "Learned potentials relaxed some other structures of this formula and put them higher, and DFT didn't calculate them, so one may still be lower."]}, "run_times": {"this_property": ["Our DFT code, r²SCAN single point with density of states (14 atoms, 11×11×11 k-mesh, 20×20×20 k-mesh for the density of states): 1.8 min on 16 vCPUs (AMD EPYC)."]}}